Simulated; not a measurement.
{"material": "rock-salt CaO with 1 Mg for Ca in 16 formula units, stress-free", "wanted": "its permittivity, soft modes and gap, as a capacitor's dielectric", "series": ["rock-salt CaO with 1 M for Ca in 16 formula units, stress-free: M changes", "rock-salt CaO with n times 1 Mg for Ca, with its cations in a quasi-random order, stress-free: the share changes", "rock-salt MO with 1 Mg for M in 16 formula units, stress-free: M changes"], "method": "Plane-wave PAW DFT in VASP 6.6.1 (a patched build, r10), at 0 K and without spin, in a neutral periodic cell, Ca₁₅MgO₁₆. It has a cutoff of 600 eV, mostly the GW potentials, a correction for Pulay stress, and 16 k-points, moved a quarter of a step off Γ. The learned potential PET-MAD searched for distortions from 34 shaken starts, and PBEsol relaxed its lowest minimum. Each functional relaxed the atoms and the lattice itself, and went on downhill wherever a vibration at Γ was unstable, alone or with a strain, whose stiffness was taken from the learned potential. So only distortions with this cell's period were tried. Force constants are by central differences: along all 93 directions in PBEsol, and along the soft and polar ones (9 in r²SCAN+rVV10 and 6 in the LDA) in the others, with PBEsol's between the rest. Optical permittivities and Born charges are by perturbation theory, which VASP doesn't have for meta-GGAs. So each permittivity that is labelled r²SCAN+rVV10 has that functional's structure and forces, but PBEsol's optical part and Born charges on that structure. For fields of 1 MV/cm, the atoms are relaxed at fixed strain under the field's forces on their zero-field Born charges, with the symmetry that the field leaves. Gaps are on a finer mesh through Γ. A hybrid's is for the r²SCAN+rVV10 structure, as PBEsol's gap there plus the hybrid's change from it on a coarse mesh. The dielectric-dependent hybrid is PBE0 with its share of exact exchange set to 1 over PBEsol's mean optical permittivity there.", "definitions": "Permittivities are relative and at fixed strain, for one domain with classical ions at 0 K, and have no part from moving walls, hopping defects or carriers. a, b and c are the conventional axes of the ideal rock-salt structure, as this cell deforms them. Where it shears them, values along a, b and c are along the three perpendicular directions that lie nearest to them. A mean is a third of the trace. A numerical range is for every force constant being 0.1 eV/Å² stiffer or softer, and a permittivity is given as over a value where a direction that carries a dipole is too flat to resolve. The permittivity between two fields is the change in electric displacement over the change in field, each applied to the relaxed cell. An axis's soft mode is the lowest transverse vibration that gives at least a tenth of the ions' permittivity along it, or else the one that gives most. Where several give about a tenth, a slight change in the forces can change which that is. A negative frequency is an imaginary one. A polar distortion is one that allows a polarisation which the ions on their ideal sites wouldn't, and may be only a dopant's off-centring. Shifts are from the nearest ideal sites, less the anions' mean shift. Their polarisation has no part from the electrons, and includes that of the atoms that move around a dopant or vacancy, which isn't ferroelectricity. Space groups hold within 0.012 Å, and coordinations are Hoppe's effective ones. A cell's framework is the bonds of the cations on Ca's sites, up to 1.3 times each one's mean length. The cell counts as its phase while it keeps most of the ideal framework's bonds, gains few others, and keeps roughly its shape, so it may be tilted, distorted, or rebuilt around a dopant.", "known_errors": ["Against measurements, where the first method is judged by marks that were set beforehand. In these checks alone, a cell with any polar distortion counts as having a 1/ε of 0, since none of the measured crystals is ferroelectric.", "1/ε of rock-salt oxides at room temperature, in r²SCAN+rVV10, PBEsol and the LDA: 4 values are off by a mean 20%, 32% and 29%, or with signs −18%, −32% and −27% (mark 20%). That passes.", "1/ε between undoped oxides or their axes, in r²SCAN+rVV10, PBEsol and the LDA: 20 changes are off by 23%, 24% and 26% of their mean size (mark 50%); the sign is right in 20, 20 and 20 of 20 (mark 80%). That passes. Scored again afterwards, with each polar cell's own permittivity: 20 changes are off by 24%, 26% and 26% of their mean size; the sign is right in 20, 19 and 20 of 20.", "1/ε with doping or alloying, in rutile, perovskites and MgO, where Al in rutile has only a sign, in r²SCAN+rVV10, PBEsol and the LDA: 7 changes are off by 132%, 122% and 136% of their mean size (mark 50%); the sign is right in 8, 5 and 7 of 10 (mark 80%). That misses. Scored again afterwards, with each polar cell's own permittivity: 7 changes are off by 62%, 72% and 63% of their mean size; the sign is right in 8, 6 and 7 of 10.", "The permittivity in a field has no check against measurements for such oxides.", "Undoped oxides' soft modes at room temperature, in r²SCAN+rVV10, PBEsol and the LDA: 11 values are off by a mean 17%, 27% and 15%, or with signs −14%, −27% and −9% (mark 15%). That misses.", "Undoped oxides' lattice constants at room temperature, in r²SCAN+rVV10, PBEsol and the LDA: 12 values are off by a mean 0.2%, 0.3% and 1.2%, or with signs −0.2%, −0.3% and −1.2% (mark 0.5%). That passes.", "Undoped oxides' optical permittivity, which for the first method is PBEsol's on its structure, in r²SCAN+rVV10, PBEsol and the LDA: 7 values are off by a mean 15%, 16% and 15%, or with signs 15%, 16% and 15% (mark 10%). That misses.", "Undoped oxides' gaps, mostly optical ones, in HSE06, the dielectric-dependent hybrid, r²SCAN+rVV10, PBEsol and the LDA: 18 values are off by a mean 8%, 6%, 29%, 42% and 40%, or with signs −2.6%, 3.0%, −29%, −42% and −40% (mark 10%); 11 changes are off by 38%, 20%, 38%, 48% and 43% of their mean size (mark 50%); the sign is right in 10, 11, 10, 9 and 10 of 11 (mark 80%). That passes.", "A finer k-mesh moved a soft mode's force constant by up to 0.1 eV/Å² in rutile, anatase and SrTiO₃, which is about 3% of a permittivity of 100, and 30% of one of 1,000. Equivalent axes can differ by as much. Four cases were repeated whole on finer meshes, which moved their gaps by under 1%.", "In the first 63 repeats in Quantum ESPRESSO, with other potentials, PBEsol's 1/ε differed by a median 3%. Soft crystals differed more: KTaO₃'s permittivity was about 330 here and 2,500 there, and BaO's 109 and 75.", "A doped cell is one arrangement, and not an average over them. So the arrangement, and the cell's shape, can decide the sign of a change, and of a trend with the share.", "The learned potential slightly favours polar forms. Of the first 135 cells that were searched again from another seed, two ended lower, by 1 and 4 meV per formula unit. "], "static_permittivity_along_a_b_c": {"r²SCAN+rVV10": [15.9, 15.9, 15.9], "PBEsol": [17.4, 17.4, 17.4], "LDA": [16.2, 16.2, 16.2]}, "mean_static_permittivity": {"r²SCAN+rVV10": 15.9, "PBEsol": 17.4, "LDA": 16.2}, "optical_permittivity_along_a_b_c": {"PBEsol on the r²SCAN+rVV10 structure": [3.84, 3.84, 3.84], "PBEsol": [3.84, 3.84, 3.84], "LDA": [3.86, 3.86, 3.86]}, "along c (the most polarisable axis in PBEsol)": {"static_permittivity's_numerical_range": {"r²SCAN+rVV10": [15.7, 16.2], "PBEsol": [17.1, 17.7], "LDA": [16.0, 16.5]}, "permittivity_between_fields_of_±1_MV_per_cm": {"r²SCAN+rVV10": 15.9, "PBEsol": 17.4, "LDA": 16.2}, "polarisation_gained_in_each_field_uC_per_cm2": {"r²SCAN+rVV10": [1.32, 1.32], "PBEsol": [1.45, 1.45], "LDA": [1.35, 1.35]}, "energy_stored_in_each_field_J_per_cm3": {"r²SCAN+rVV10": [0.66, 0.66], "PBEsol": [0.72, 0.72], "LDA": [0.67, 0.67]}}, "soft_mode_along_a_b_c_per_cm": {"r²SCAN+rVV10": [156, 156, 156], "PBEsol": [183, 183, 183], "LDA": [197, 197, 197]}, "its_share_of_the_ions'_permittivity": {"r²SCAN+rVV10": [0.11, 0.11, 0.11], "PBEsol": [0.2, 0.2, 0.2], "LDA": [0.19, 0.19, 0.19]}, "the_cell's_lowest_and_highest_optical_vibration_per_cm": {"PBEsol": [153, 484]}, "gap_eV": {"r²SCAN+rVV10": 4.25, "PBEsol": 3.63, "LDA": 3.52, "HSE06": 5.43, "dielectric-dependent hybrid": 6.27}, "dielectric-dependent_hybrid's_share_of_exact_exchange": 0.26, "space_group": {"r²SCAN+rVV10": "Im-3m", "PBEsol": "Im-3m", "LDA": "Im-3m"}, "a_b_c_A": {"r²SCAN+rVV10": [4.747, 4.747, 4.747], "PBEsol": [4.736, 4.736, 4.736], "LDA": [4.678, 4.678, 4.678]}, "angles_deg": {"r²SCAN+rVV10": [90.0, 90.0, 90.0], "PBEsol": [90.0, 90.0, 90.0], "LDA": [90.0, 90.0, 90.0]}, "volume_per_formula_unit_A3": {"r²SCAN+rVV10": 26.74, "PBEsol": 26.55, "LDA": 25.6}, "mean_polar_shift_of_Ca_along_a_b_c_A": {"r²SCAN+rVV10": [0.0, 0.0, 0.0], "PBEsol": [0.0, 0.0, 0.0], "LDA": [0.0, 0.0, 0.0]}, "what_explains_them_in_r²SCAN+rVV10": {"by_element": {"Ca": {"mean_bond_A": 2.379, "shortest_bond_A": 2.355, "coordination": 6.0, "largest_shift_A": 0.03, "mean_PBEsol_born_charge_along_a_b_c_e": [2.36, 2.36, 2.36]}, "Mg": {"mean_bond_A": 2.279, "shortest_bond_A": 2.279, "coordination": 6.0, "largest_shift_A": 0.0, "mean_PBEsol_born_charge_along_a_b_c_e": [2.13, 2.13, 2.13]}, "O": {"largest_shift_A": 0.09, "mean_PBEsol_born_charge_along_a_b_c_e": [-2.34, -2.34, -2.34]}}, "framework's_bonds": {"ideal": 96, "lost": 0, "new": 0}, "valence_edge": {"over_the_mean_potential_at_the_oxygen_cores_eV": 121.14, "elements'_shares": {"O": 0.99}}, "conduction_edge": {"over_the_mean_potential_at_the_oxygen_cores_eV": 125.39, "elements'_shares": {"Ca": 0.97}}}, "changes": {"from": "rock-salt CaO, stress-free", "1000 over the mean static permittivity": {"r²SCAN+rVV10": -7.7, "PBEsol": -6.2, "LDA": -5.5, "methods_agree_on_the_sign": "yes"}, "the permittivity between fields of ±1 MV/cm along the most polarisable axis": {"r²SCAN+rVV10": 1.7, "PBEsol": 1.7, "LDA": 1.3, "methods_agree_on_the_sign": "yes"}, "the gap, in eV": {"r²SCAN+rVV10": 0.09, "PBEsol": 0.09, "LDA": 0.08, "HSE06": 0.09, "dielectric-dependent hybrid": 0.1, "methods_agree_on_the_sign": "yes"}}, "r²SCAN+rVV10_structure": {"cell_A": [[4.747, 4.747, 4.747], [4.747, 4.747, -4.747], [-4.747, 4.747, -4.747]], "fractional_positions": {"Ca": "0.2500 0.0020 0.7520; 0.0020 0.2500 0.2480; 0.0020 0.0020 0.0000; 0.0020 0.7459 0.7520; 0.0020 0.4980 0.5041; 0.4980 0.2500 0.7520; 0.2500 0.4980 0.2480; 0.2500 0.7500 0.5000; 0.4980 0.0020 0.4959; 0.7459 0.0020 0.2480; 0.7500 0.2500 0.5000; 0.7541 0.4980 0.7520; 0.4980 0.7541 0.2480; 0.4980 0.4980 0.0000; 0.7500 0.7500 0.0000", "Mg": "0.2500 0.2500 0.0000", "O": "0.0000 0.0000 0.5000; 0.0100 0.2500 0.7600; 0.0100 0.4900 0.0000; 0.4900 0.0100 0.0000; 0.2500 0.0100 0.2400; 0.5000 0.5000 0.5000; 0.0000 0.7500 0.2500; 0.2500 0.4900 0.7600; 0.2500 0.2500 0.5000; 0.4900 0.2500 0.2400; 0.7500 0.0000 0.7500; 0.5000 0.7500 0.7500; 0.2500 0.7500 0.0000; 0.7500 0.5000 0.2500; 0.7500 0.2500 0.0000; 0.7500 0.7500 0.5000"}}, "run_times": ["a search with the learned potential PET-MAD, 3 runs (16 to 32 atoms): 26 to 65 s each on 16 vCPUs (AMD EPYC, Intel Xeon).", "PBEsol relaxation in VASP, 2 runs (32 atoms): 135 to 295 s each on 32 vCPUs (AMD EPYC, Intel Xeon).", "PBEsol forces on displaced atoms in VASP (32 atoms): 967 s on 32 vCPUs (AMD EPYC).", "r²SCAN+rVV10 relaxation in VASP (32 atoms): 1,216 s on 32 vCPUs (AMD EPYC).", "PBEsol permittivity and Born charges by perturbation theory in VASP, 2 runs (32 atoms): 1,142 to 1,309 s each on 32 vCPUs (AMD EPYC).", "r²SCAN+rVV10 forces on displaced atoms in VASP, 3 runs (32 atoms): 513 to 1,029 s each on 32 vCPUs (AMD EPYC).", "r²SCAN+rVV10 relaxation under constant forces in VASP (32 atoms): 1,076 s on 32 vCPUs (AMD EPYC).", "r²SCAN+rVV10 levels on a fine mesh in VASP (32 atoms): 378 s on 32 vCPUs (Intel Xeon).", "PBEsol relaxation under constant forces in VASP (32 atoms): 275 s on 32 vCPUs (Intel Xeon).", "PBEsol levels on a fine mesh in VASP, 2 runs (32 atoms): 171 to 304 s each on 32 vCPUs (AMD EPYC, Intel Xeon).", "LDA relaxation in VASP (32 atoms): 869 s on 32 vCPUs (AMD EPYC).", "LDA forces on displaced atoms in VASP (32 atoms): 375 s on 32 vCPUs (Intel Xeon).", "LDA permittivity and Born charges by perturbation theory in VASP (32 atoms): 1,278 s on 32 vCPUs (Intel Xeon).", "LDA relaxation under constant forces in VASP (32 atoms): 194 s on 32 vCPUs (AMD EPYC).", "LDA levels on a fine mesh in VASP (32 atoms): 217 s on 32 vCPUs (Intel Xeon).", "HSE06 single point in VASP, 3 runs (16 to 32 atoms): 140 to 2,011 s each on 32 vCPUs (AMD EPYC, Intel Xeon).", "dielectric-dependent hybrid single point in VASP (32 atoms): 1,531 s on 32 vCPUs (AMD EPYC).", "PBEsol relaxation in VASP, 4 runs (16 atoms): 27 to 160 s each on 16 vCPUs (AMD EPYC, Intel Xeon).", "PBEsol forces on displaced atoms in VASP, 2 runs (16 atoms): 86 to 248 s each on 16 vCPUs (AMD EPYC).", "r²SCAN+rVV10 relaxation in VASP, 2 runs (16 atoms): 439 to 951 s each on 16 vCPUs (AMD EPYC).", "PBEsol permittivity and Born charges by perturbation theory in VASP, 2 runs (16 atoms): 111 to 528 s each on 16 vCPUs (AMD EPYC, Intel Xeon).", "r²SCAN+rVV10 forces on displaced atoms in VASP, 2 runs (16 atoms): 383 to 694 s each on 16 vCPUs (AMD EPYC).", "LDA relaxation in VASP, 2 runs (16 atoms): 36 to 184 s each on 16 vCPUs (AMD EPYC, Intel Xeon).", "LDA forces on displaced atoms in VASP, 2 runs (16 atoms): 42 to 131 s each on 16 vCPUs (AMD EPYC).", "PBEsol levels on a fine mesh in VASP, 2 runs (16 atoms): 38 to 185 s each on 16 vCPUs (AMD EPYC, Intel Xeon)."]}